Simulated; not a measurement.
{"material": "amorphous GaLaO₃ on GaN", "family": "amorphous insulators on GaN and silicon carbide", "design": {"channel": "GaN", "host": "Ga", "guest": "La", "share": 0.5, "nitrogen": 0}, "what": "one periodic stack of amorphous GaLaO₃ and GaN(0001), with two interfaces", "formula": "Ga142La22H18N120O75", "method": "Quenched from the melt with the learned potential PET-MAD, and partly relaxed in r²SCAN with the channel's inner planes held. The barriers use this stack's line-up, HSE06 edges for the channel, and dielectric-dependent PBE0 edges for the vibrating glass. The channel is two mirrored halves, whose backs are capped with hydrogen and face each other across a gap.", "check_against_measurements": {"summary": "Barriers for holes were compared with 18 photoemission values from three groups, mostly of simple oxides on GaN. A change of insulator within one group's values was 0.63 eV off, against 1.03 eV for predicting no change, but among the metal oxides alone it was hardly better than predicting no change. Barriers for electrons failed the same check (1.6 eV off, no better than no change), and oxynitrides, the interface's own dipole and the other properties are unchecked.", "properties": {"barrier for holes": {"bar": "missed, with an error in a change of 0.63 eV, where 0.5 was allowed and predicting no change gives 1.03", "least_change_taken_as_resolved": "0.65 eV"}}, "failed": {"barrier for electrons": "an error in a change of 1.63 eV, against a bar of 0.50 and 1.60 for predicting no change"}}, "known_limit": "Against 12 measured cases on GaN and SiC, ten of this method's conduction edges were within about 0.8 eV, as often high as low. MgO's was about 3 eV too low, and that of an oxide of Al and Ti 1.5 eV too high. So a change in the barrier for electrons between insulators was no better than predicting none.", "caveats": ["By our own rule, a cell is partly crystallised if its cations' strongest Bragg peak is over half a perfect crystal's. Glassy ones have 0.15 to 0.4 of it, and some lie between.", "The hybrid's gaps of these glasses can miss those of real films by about 2 eV either way. Silica's is 9.9 eV against a measured 8.9 (Afanas'ev and Stesmans, 2000), and MgO's barriers on GaN are 2.3 eV for holes and 0.1 for electrons, against a measured 1.2 and 2.8 (Supardan and colleagues, 2019)."], "against_photoemission": "This very pair wasn't compared. In the check's Ga₂O₃ on GaN, the insulator's conduction edge over the channel's valence edge is 0.38 eV below one group's measured value, and the barrier for holes is within 0.1 eV of one group's measured value. In the check's La₂O₃ on GaN, the barrier for holes is 0.97 eV below one group's measured value. This design may miss by another amount.", "quench_ps": 13.8, "partly_crystallised": false, "strongest_bragg_peak_of_the_cations": 0.26, "barriers_ev": {"electrons": 1.211, "holes": 0.911}, "r2scan_gap_at_one_k_point_ev": 2.371, "largest_force_left_ev_angstrom": 0.073, "structure_from_learned_potential": {"lattice_angstrom": [[9.567, 5.524, 0.0], [-9.567, 5.524, 0.0], [0.0, 0.0, 47.423]], "sites_fractional": [["Ga", 0.0019, 0.5015, 0.5883], ["Ga", 0.1676, 0.8327, 0.5908], ["Ga", 0.0085, 0.0063, 0.5898], ["Ga", 0.1724, 0.3353, 0.5894], ["Ga", 0.3358, 0.6671, 0.5931], ["Ga", 0.3356, 0.1634, 0.5934], ["Ga", 0.502, 0.4981, 0.5891], ["Ga", 0.67, 0.8331, 0.5931], ["Ga", 0.5017, 0.0, 0.5931], ["Ga", 0.6676, 0.3335, 0.593], ["Ga", 0.8337, 0.6673, 0.5928], ["Ga", 0.8374, 0.1722, 0.5888], ["N", 0.1706, 0.6672, 0.5775], ["N", 0.3353, 0.9979, 0.5783], ["N", 0.1744, 0.1699, 0.5772], ["N", 0.3375, 0.5036, 0.5774], ["N", 0.5041, 0.8339, 0.5793], ["N", 0.5008, 0.3289, 0.5782], ["N", 0.6707, 0.6687, 0.5784], ["N", 0.8365, 0.0027, 0.5784], ["N", 0.6681, 0.1684, 0.5787], ["N", 0.8326, 0.5014, 0.5783], ["N", 0.9989, 0.8333, 0.5787], ["N", 0.0041, 0.3355, 0.5767], ["Ga", 0.1683, 0.6673, 0.5366], ["Ga", 0.334, 0.0002, 0.5373], ["Ga", 0.1686, 0.1672, 0.5364], ["Ga", 0.334, 0.5014, 0.5365], ["Ga", 0.5005, 0.8334, 0.5377], ["Ga", 0.4997, 0.3317, 0.5371], ["Ga", 0.6678, 0.6677, 0.537], ["Ga", 0.8332, 0.9996, 0.5368], ["Ga", 0.6658, 0.1668, 0.5371], ["Ga", 0.8321, 0.5001, 0.5369], ["Ga", 0.9995, 0.8326, 0.5369], ["Ga", 0.0007, 0.3335, 0.5358], ["N", 0.0, 0.5, 0.5234], ["N", 0.1667, 0.8333, 0.5234], ["N", 0.0, 0.0, 0.5234], ["N", 0.1667, 0.3333, 0.5234], ["N", 0.3333, 0.6667, 0.5234], ["N", 0.3333, 0.1667, 0.5234], ["N", 0.5, 0.5, 0.5234], ["N", 0.6667, 0.8333, 0.5234], ["N", 0.5, 0.0, 0.5234], ["N", 0.6667, 0.3333, 0.5234], ["N", 0.8333, 0.6667, 0.5234], ["N", 0.8333, 0.1667, 0.5234], ["Ga", 0.0, 0.5, 0.4821], ["Ga", 0.1667, 0.8333, 0.4821], ["Ga", 0.0, 0.0, 0.4821], ["Ga", 0.1667, 0.3333, 0.4821], ["Ga", 0.3333, 0.6667, 0.4821], ["Ga", 0.3333, 0.1667, 0.4821], ["Ga", 0.5, 0.5, 0.4821], ["Ga", 0.6667, 0.8333, 0.4821], ["Ga", 0.5, 0.0, 0.4821], ["Ga", 0.6667, 0.3333, 0.4821], ["Ga", 0.8333, 0.6667, 0.4821], ["Ga", 0.8333, 0.1667, 0.4821], ["N", 0.1667, 0.6667, 0.4686], ["N", 0.3333, 1.0, 0.4686], ["N", 0.1667, 0.1667, 0.4686], ["N", 0.3333, 0.5, 0.4686], ["N", 0.5, 0.8333, 0.4686], ["N", 0.5, 0.3333, 0.4686], ["N", 0.6667, 0.6667, 0.4686], ["N", 0.8333, 1.0, 0.4686], ["N", 0.6667, 0.1667, 0.4686], ["N", 0.8333, 0.5, 0.4686], ["N", 0.0, 0.8333, 0.4686], ["N", 1.0, 0.3333, 0.4686], ["Ga", 0.1667, 0.6667, 0.4273], ["Ga", 0.3333, 1.0, 0.4273], ["Ga", 0.1667, 0.1667, 0.4273], ["Ga", 0.3333, 0.5, 0.4273], ["Ga", 0.5, 0.8333, 0.4273], ["Ga", 0.5, 0.3333, 0.4273], ["Ga", 0.6667, 0.6667, 0.4273], ["Ga", 0.8333, 1.0, 0.4273], ["Ga", 0.6667, 0.1667, 0.4273], ["Ga", 0.8333, 0.5, 0.4273], ["Ga", 0.0, 0.8333, 0.4273], ["Ga", 1.0, 0.3333, 0.4273], ["N", 0.0, 0.5, 0.4139], ["N", 0.1667, 0.8333, 0.4139], ["N", 0.0, 0.0, 0.4139], ["N", 0.1667, 0.3333, 0.4139], ["N", 0.3333, 0.6667, 0.4139], ["N", 0.3333, 0.1667, 0.4139], ["N", 0.5, 0.5, 0.4139], ["N", 0.6667, 0.8333, 0.4139], ["N", 0.5, 0.0, 0.4139], ["N", 0.6667, 0.3333, 0.4139], ["N", 0.8333, 0.6667, 0.4139], ["N", 0.8333, 0.1667, 0.4139], ["Ga", 0.0, 0.5, 0.3726], ["Ga", 0.1667, 0.8333, 0.3726], ["Ga", 0.0, 0.0, 0.3726], ["Ga", 0.1667, 0.3333, 0.3726], ["Ga", 0.3333, 0.6667, 0.3726], ["Ga", 0.3333, 0.1667, 0.3726], ["Ga", 0.5, 0.5, 0.3726], ["Ga", 0.6667, 0.8333, 0.3726], ["Ga", 0.5, 0.0, 0.3726], ["Ga", 0.6667, 0.3333, 0.3726], ["Ga", 0.8333, 0.6667, 0.3726], ["Ga", 0.8333, 0.1667, 0.3726], ["N", 0.1667, 0.6667, 0.3591], ["N", 0.3333, 1.0, 0.3591], ["N", 0.1667, 0.1667, 0.3591], ["N", 0.3333, 0.5, 0.3591], ["N", 0.5, 0.8333, 0.3591], ["N", 0.5, 0.3333, 0.3591], ["N", 0.6667, 0.6667, 0.3591], ["N", 0.8333, 1.0, 0.3591], ["N", 0.6667, 0.1667, 0.3591], ["N", 0.8333, 0.5, 0.3591], ["N", 0.0, 0.8333, 0.3591], ["N", 1.0, 0.3333, 0.3591], ["H", 0.3333, 1.0, 0.3376], ["H", 0.1667, 0.1667, 0.3376], ["H", 0.3333, 0.5, 0.3376], ["H", 0.5, 0.8333, 0.3376], ["H", 0.6667, 0.6667, 0.3376], ["H", 0.6667, 0.1667, 0.3376], ["H", 0.8333, 0.5, 0.3376], ["H", 0.0, 0.8333, 0.3376], ["H", 1.0, 0.3333, 0.3376], ["Ga", 0.9998, 0.4994, 0.0046], ["Ga", 0.1647, 0.8296, 0.9981], ["Ga", 0.9977, 0.996, 0.0004], ["Ga", 0.1679, 0.3316, 0.0016], ["Ga", 0.3288, 0.6607, 0.0005], ["Ga", 0.3283, 0.1596, 0.999], ["Ga", 0.4931, 0.4948, 0.9978], ["Ga", 0.663, 0.8297, 0.0019], ["Ga", 0.4974, 0.9974, 0.0017], ["Ga", 0.6631, 0.33, 0.0005], ["Ga", 0.8311, 0.6649, 0.9994], ["Ga", 0.8315, 0.1654, 0.0023], ["N", 0.1669, 0.6669, 0.0141], ["N", 0.3301, 0.9967, 0.0134], ["N", 0.1643, 0.1625, 0.0134], ["N", 0.3329, 0.4978, 0.0141], ["N", 0.4964, 0.8293, 0.0142], ["N", 0.495, 0.3295, 0.0124], ["N", 0.6615, 0.6607, 0.0123], ["N", 0.8306, 0.9971, 0.014], ["N", 0.6649, 0.165, 0.0141], ["N", 0.8297, 0.4981, 0.0142], ["N", 0.9973, 0.8294, 0.0132], ["N", 0.9997, 0.3302, 0.0148], ["Ga", 0.1679, 0.6683, 0.0551], ["Ga", 0.3324, 0.9996, 0.0545], ["Ga", 0.1667, 0.1659, 0.0548], ["Ga", 0.3341, 0.5002, 0.055], ["Ga", 0.4994, 0.8328, 0.0551], ["Ga", 0.4989, 0.333, 0.0541], ["Ga", 0.6658, 0.665, 0.0543], ["Ga", 0.8335, 0.9995, 0.0552], ["Ga", 0.6663, 0.1667, 0.0553], ["Ga", 0.8322, 0.5, 0.0552], ["Ga", 1.0, 0.8325, 0.0544], ["Ga", 0.0004, 0.3326, 0.0558], ["N", 0.0, 0.5, 0.0683], ["N", 0.1667, 0.8333, 0.0683], ["N", 0.0, 0.0, 0.0683], ["N", 0.1667, 0.3333, 0.0683], ["N", 0.3333, 0.6667, 0.0683], ["N", 0.3333, 0.1667, 0.0683], ["N", 0.5, 0.5, 0.0683], ["N", 0.6667, 0.8333, 0.0683], ["N", 0.5, 0.0, 0.0683], ["N", 0.6667, 0.3333, 0.0683], ["N", 0.8333, 0.6667, 0.0683], ["N", 0.8333, 0.1667, 0.0683], ["Ga", 0.0, 0.5, 0.1095], ["Ga", 0.1667, 0.8333, 0.1095], ["Ga", 0.0, 0.0, 0.1095], ["Ga", 0.1667, 0.3333, 0.1095], ["Ga", 0.3333, 0.6667, 0.1095], ["Ga", 0.3333, 0.1667, 0.1095], ["Ga", 0.5, 0.5, 0.1095], ["Ga", 0.6667, 0.8333, 0.1095], ["Ga", 0.5, 0.0, 0.1095], ["Ga", 0.6667, 0.3333, 0.1095], ["Ga", 0.8333, 0.6667, 0.1095], ["Ga", 0.8333, 0.1667, 0.1095], ["N", 0.1667, 0.6667, 0.123], ["N", 0.3333, 1.0, 0.123], ["N", 0.1667, 0.1667, 0.123], ["N", 0.3333, 0.5, 0.123], ["N", 0.5, 0.8333, 0.123], ["N", 0.5, 0.3333, 0.123], ["N", 0.6667, 0.6667, 0.123], ["N", 0.8333, 1.0, 0.123], ["N", 0.6667, 0.1667, 0.123], ["N", 0.8333, 0.5, 0.123], ["N", 0.0, 0.8333, 0.123], ["N", 1.0, 0.3333, 0.123], ["Ga", 0.1667, 0.6667, 0.1643], ["Ga", 0.3333, 1.0, 0.1643], ["Ga", 0.1667, 0.1667, 0.1643], ["Ga", 0.3333, 0.5, 0.1643], ["Ga", 0.5, 0.8333, 0.1643], ["Ga", 0.5, 0.3333, 0.1643], ["Ga", 0.6667, 0.6667, 0.1643], ["Ga", 0.8333, 1.0, 0.1643], ["Ga", 0.6667, 0.1667, 0.1643], ["Ga", 0.8333, 0.5, 0.1643], ["Ga", 0.0, 0.8333, 0.1643], ["Ga", 1.0, 0.3333, 0.1643], ["N", 0.0, 0.5, 0.1778], ["N", 0.1667, 0.8333, 0.1778], ["N", 0.0, 0.0, 0.1778], ["N", 0.1667, 0.3333, 0.1778], ["N", 0.3333, 0.6667, 0.1778], ["N", 0.3333, 0.1667, 0.1778], ["N", 0.5, 0.5, 0.1778], ["N", 0.6667, 0.8333, 0.1778], ["N", 0.5, 0.0, 0.1778], ["N", 0.6667, 0.3333, 0.1778], ["N", 0.8333, 0.6667, 0.1778], ["N", 0.8333, 0.1667, 0.1778], ["Ga", 0.0, 0.5, 0.2191], ["Ga", 0.1667, 0.8333, 0.2191], ["Ga", 0.0, 0.0, 0.2191], ["Ga", 0.1667, 0.3333, 0.2191], ["Ga", 0.3333, 0.6667, 0.2191], ["Ga", 0.3333, 0.1667, 0.2191], ["Ga", 0.5, 0.5, 0.2191], ["Ga", 0.6667, 0.8333, 0.2191], ["Ga", 0.5, 0.0, 0.2191], ["Ga", 0.6667, 0.3333, 0.2191], ["Ga", 0.8333, 0.6667, 0.2191], ["Ga", 0.8333, 0.1667, 0.2191], ["N", 0.1667, 0.6667, 0.2326], ["N", 0.3333, 1.0, 0.2326], ["N", 0.1667, 0.1667, 0.2326], ["N", 0.3333, 0.5, 0.2326], ["N", 0.5, 0.8333, 0.2326], ["N", 0.5, 0.3333, 0.2326], ["N", 0.6667, 0.6667, 0.2326], ["N", 0.8333, 1.0, 0.2326], ["N", 0.6667, 0.1667, 0.2326], ["N", 0.8333, 0.5, 0.2326], ["N", 0.0, 0.8333, 0.2326], ["N", 1.0, 0.3333, 0.2326], ["H", 0.3333, 1.0, 0.2541], ["H", 0.1667, 0.1667, 0.2541], ["H", 0.3333, 0.5, 0.2541], ["H", 0.5, 0.8333, 0.2541], ["H", 0.6667, 0.6667, 0.2541], ["H", 0.6667, 0.1667, 0.2541], ["H", 0.8333, 0.5, 0.2541], ["H", 0.0, 0.8333, 0.2541], ["H", 1.0, 0.3333, 0.2541], ["O", 0.3233, 0.1355, 0.6315], ["La", 0.6657, 0.1501, 0.6646], ["O", 0.8185, 0.6375, 0.9604], ["O", 0.6029, 0.5953, 0.8175], ["O", 0.9262, 0.437, 0.8583], ["O", 0.2922, 0.9123, 0.7753], ["O", 0.0362, 0.6309, 0.757], ["O", 0.5081, 0.0045, 0.6317], ["O", 0.1445, 0.2488, 0.8499], ["O", 0.0697, 0.6553, 0.6796], ["O", 0.5753, 0.3747, 0.8528], ["O", 0.1875, 0.6337, 0.8863], ["O", 0.2106, 0.0852, 0.7291], ["Ga", 0.8426, 0.4884, 0.9505], ["La", 0.2187, 0.0887, 0.7781], ["La", 0.5243, 0.1472, 0.9263], ["O", 0.1433, 0.8039, 0.629], ["O", 0.7127, 0.8491, 0.6315], ["Ga", 0.7769, 0.8641, 0.756], ["O", 0.8305, 0.6418, 0.635], ["O", 0.506, 0.992, 0.9628], ["La", 0.9969, 0.204, 0.8867], ["O", 0.4684, 0.7999, 0.912], ["O", 0.6618, 0.8445, 0.9619], ["Ga", 0.6809, 0.2861, 0.7287], ["La", 0.5201, 0.9027, 0.7968], ["Ga", 0.0245, 0.3576, 0.6433], ["La", 0.0378, 0.1791, 0.7085], ["O", 0.5127, 0.4972, 0.6275], ["O", 0.0094, 0.3959, 0.8009], ["O", 0.842, 0.027, 0.6789], ["Ga", 0.789, 0.6639, 0.8082], ["Ga", 0.9746, 0.5137, 0.8218], ["O", 0.3588, 0.1627, 0.8183], ["Ga", 0.5853, 0.5478, 0.8551], ["O", 0.7151, 0.4536, 0.7458], ["O", 0.6627, 0.7777, 0.7243], ["La", 0.8711, 0.2, 0.7722], ["O", 0.4723, 0.8863, 0.8444], ["Ga", 0.8555, 0.0212, 0.6409], ["O", 0.122, 0.6973, 0.8202], ["La", 0.637, 0.8976, 0.8779], ["O", 0.3107, 0.0258, 0.8952], ["Ga", 0.3318, 0.3049, 0.9413], ["O", 0.5905, 0.2662, 0.6949], ["O", 0.3649, 0.6569, 0.6989], ["La", 0.2336, 0.4249, 0.7864], ["Ga", 0.3958, 0.9747, 0.7406], ["O", 0.1588, 0.8327, 0.9602], ["La", 0.9613, 0.0416, 0.8268], ["O", 0.5005, 0.168, 0.7473], ["Ga", 0.1806, 0.7205, 0.7828], ["La", 0.3583, 0.5021, 0.6599], ["O", 0.6045, 0.536, 0.6805], ["La", 0.2597, 0.8374, 0.8627], ["O", 0.0219, 0.7359, 0.8877], ["O", 0.0684, 0.958, 0.6779], ["O", 0.6346, 0.1134, 0.8894], ["O", 0.6767, 0.3339, 0.9616], ["Ga", 0.647, 0.479, 0.6471], ["O", 0.9764, 0.9866, 0.9615], ["O", 0.7429, 0.9355, 0.7892], ["O", 0.861, 0.189, 0.6298], ["La", 0.7944, 0.7833, 0.6831], ["Ga", 0.4902, 0.83, 0.9497], ["O", 0.8203, 0.0006, 0.9109], ["Ga", 0.1204, 0.9092, 0.7108], ["O", 0.8254, 0.257, 0.728], ["O", 0.3134, 0.1496, 0.9596], ["O", 0.1715, 0.349, 0.6281], ["O", 0.3789, 0.3288, 0.7667], ["O", 0.2666, 0.8733, 0.713], ["Ga", 0.9908, 0.5431, 0.8912], ["O", 0.0307, 0.3997, 0.914], ["O", 0.0197, 0.9862, 0.8749], ["La", 0.1272, 0.5559, 0.7167], ["O", 0.8539, 0.1706, 0.9622], ["Ga", 0.1801, 0.1062, 0.6534], ["O", 0.9365, 0.7653, 0.7192], ["O", 0.8137, 0.0924, 0.8503], ["O", 0.0761, 0.1786, 0.7898], ["O", 0.3432, 0.6662, 0.9618], ["La", 0.2952, 0.551, 0.9138], ["Ga", 0.9191, 0.7973, 0.8686], ["La", 0.7011, 0.2373, 0.8499], ["O", 0.8217, 0.732, 0.7716], ["O", 0.3361, 0.6649, 0.6321], ["Ga", 0.01, 0.3371, 0.9504], ["O", 0.4668, 0.4772, 0.9582], ["Ga", 0.9991, 0.6459, 0.6452], ["O", 0.668, 0.3377, 0.6327], ["La", 0.331, 0.2349, 0.8687], ["O", 0.5142, 0.906, 0.7463], ["O", 0.8246, 0.4848, 0.9121], ["La", 0.4268, 0.3105, 0.7164], ["La", 0.5624, 0.3297, 0.7949], ["O", 0.5389, 0.9443, 0.6878], ["O", 0.022, 0.042, 0.6287], ["O", 0.988, 0.4882, 0.6278], ["La", 0.3275, 0.834, 0.6612], ["O", 0.1247, 0.37, 0.7429], ["O", 0.2126, 0.2694, 0.911], ["La", 0.6433, 0.5535, 0.9209], ["O", 0.2577, 0.2587, 0.6799], ["O", 0.4811, 0.3264, 0.9146], ["Ga", 0.8268, 0.9972, 0.9483], ["O", 0.1712, 0.3452, 0.9624], ["La", 0.1148, 0.9388, 0.9276], ["Ga", 0.5214, 0.8147, 0.7142], ["O", 0.4548, 0.5317, 0.8815], ["O", 0.9915, 0.4824, 0.9654], ["O", 0.81, 0.5073, 0.8094], ["O", 0.3097, 0.6629, 0.7809], ["O", 0.9199, 0.8061, 0.8294], ["O", 0.7299, 0.698, 0.8769], ["Ga", 0.8735, 0.6303, 0.7476], ["O", 0.0683, 0.3808, 0.6804], ["O", 0.9147, 0.0292, 0.7429], ["O", 0.6578, 0.1671, 0.8009]]}, "structure_after_r2scan": {"lattice_angstrom": [[9.567, 5.524, 0.0], [-9.567, 5.524, 0.0], [0.0, 0.0, 47.423]], "sites_fractional": [["Ga", 0.0017, 0.5033, 0.5885], ["Ga", 0.1675, 0.8343, 0.591], ["Ga", 0.0081, 0.0081, 0.59], ["Ga", 0.1722, 0.3368, 0.5895], ["Ga", 0.3356, 0.6687, 0.593], ["Ga", 0.3353, 0.165, 0.5931], ["Ga", 0.5011, 0.4994, 0.5893], ["Ga", 0.6704, 0.8348, 0.5932], ["Ga", 0.5015, 0.0014, 0.5933], ["Ga", 0.6672, 0.3356, 0.5932], ["Ga", 0.8331, 0.6687, 0.593], ["Ga", 0.8368, 0.1737, 0.589], ["N", 0.1704, 0.6688, 0.5774], ["N", 0.3351, 0.9992, 0.5782], ["N", 0.174, 0.1715, 0.5771], ["N", 0.3371, 0.5049, 0.5773], ["N", 0.5044, 0.8355, 0.5793], ["N", 0.5009, 0.3307, 0.578], ["N", 0.6705, 0.67, 0.5784], ["N", 0.8366, 0.0045, 0.5783], ["N", 0.6679, 0.1703, 0.5787], ["N", 0.8325, 0.5031, 0.5782], ["N", 0.9986, 0.835, 0.5787], ["N", 0.0038, 0.3372, 0.5767], ["Ga", 0.1683, 0.6675, 0.5367], ["Ga", 0.334, 0.0002, 0.5374], ["Ga", 0.1686, 0.1675, 0.5365], ["Ga", 0.334, 0.5015, 0.5366], ["Ga", 0.5006, 0.8337, 0.5379], ["Ga", 0.4997, 0.3319, 0.5372], ["Ga", 0.6679, 0.6679, 0.5372], ["Ga", 0.8332, 0.9998, 0.537], ["Ga", 0.6657, 0.1671, 0.5373], ["Ga", 0.8321, 0.5003, 0.537], ["Ga", 0.9994, 0.8328, 0.5372], ["Ga", 0.0007, 0.3337, 0.536], ["N", 0.0, 0.5, 0.5234], ["N", 0.1667, 0.8333, 0.5234], ["N", 0.0, 0.0, 0.5234], ["N", 0.1667, 0.3333, 0.5234], ["N", 0.3333, 0.6667, 0.5234], ["N", 0.3333, 0.1667, 0.5234], ["N", 0.5, 0.5, 0.5234], ["N", 0.6667, 0.8333, 0.5234], ["N", 0.5, 0.0, 0.5234], ["N", 0.6667, 0.3333, 0.5234], ["N", 0.8333, 0.6667, 0.5234], ["N", 0.8333, 0.1667, 0.5234], ["Ga", 0.0, 0.5, 0.4821], ["Ga", 0.1667, 0.8333, 0.4821], ["Ga", 0.0, 0.0, 0.4821], ["Ga", 0.1667, 0.3333, 0.4821], ["Ga", 0.3333, 0.6667, 0.4821], ["Ga", 0.3333, 0.1667, 0.4821], ["Ga", 0.5, 0.5, 0.4821], ["Ga", 0.6667, 0.8333, 0.4821], ["Ga", 0.5, 0.0, 0.4821], ["Ga", 0.6667, 0.3333, 0.4821], ["Ga", 0.8333, 0.6667, 0.4821], ["Ga", 0.8333, 0.1667, 0.4821], ["N", 0.1667, 0.6667, 0.4686], ["N", 0.3333, 1.0, 0.4686], ["N", 0.1667, 0.1667, 0.4686], ["N", 0.3333, 0.5, 0.4686], ["N", 0.5, 0.8333, 0.4686], ["N", 0.5, 0.3333, 0.4686], ["N", 0.6667, 0.6667, 0.4686], ["N", 0.8333, 1.0, 0.4686], ["N", 0.6667, 0.1667, 0.4686], ["N", 0.8333, 0.5, 0.4686], ["N", 0.0, 0.8333, 0.4686], ["N", 1.0, 0.3333, 0.4686], ["Ga", 0.1667, 0.6667, 0.4273], ["Ga", 0.3333, 1.0, 0.4273], ["Ga", 0.1667, 0.1667, 0.4273], ["Ga", 0.3333, 0.5, 0.4273], ["Ga", 0.5, 0.8333, 0.4273], ["Ga", 0.5, 0.3333, 0.4273], ["Ga", 0.6667, 0.6667, 0.4273], ["Ga", 0.8333, 1.0, 0.4273], ["Ga", 0.6667, 0.1667, 0.4273], ["Ga", 0.8333, 0.5, 0.4273], ["Ga", 0.0, 0.8333, 0.4273], ["Ga", 1.0, 0.3333, 0.4273], ["N", 0.0, 0.5, 0.4139], ["N", 0.1667, 0.8333, 0.4139], ["N", 0.0, 0.0, 0.4139], ["N", 0.1667, 0.3333, 0.4139], ["N", 0.3333, 0.6667, 0.4139], ["N", 0.3333, 0.1667, 0.4139], ["N", 0.5, 0.5, 0.4139], ["N", 0.6667, 0.8333, 0.4139], ["N", 0.5, 0.0, 0.4139], ["N", 0.6667, 0.3333, 0.4139], ["N", 0.8333, 0.6667, 0.4139], ["N", 0.8333, 0.1667, 0.4139], ["Ga", 0.0, 0.5, 0.3726], ["Ga", 0.1667, 0.8333, 0.3726], ["Ga", 0.0, 0.0, 0.3726], ["Ga", 0.1667, 0.3333, 0.3726], ["Ga", 0.3333, 0.6667, 0.3726], ["Ga", 0.3333, 0.1667, 0.3726], ["Ga", 0.5, 0.5, 0.3726], ["Ga", 0.6667, 0.8333, 0.3726], ["Ga", 0.5, 0.0, 0.3726], ["Ga", 0.6667, 0.3333, 0.3726], ["Ga", 0.8333, 0.6667, 0.3726], ["Ga", 0.8333, 0.1667, 0.3726], ["N", 0.1667, 0.6667, 0.3591], ["N", 0.3333, 1.0, 0.3591], ["N", 0.1667, 0.1667, 0.3591], ["N", 0.3333, 0.5, 0.3591], ["N", 0.5, 0.8333, 0.3591], ["N", 0.5, 0.3333, 0.3591], ["N", 0.6667, 0.6667, 0.3591], ["N", 0.8333, 1.0, 0.3591], ["N", 0.6667, 0.1667, 0.3591], ["N", 0.8333, 0.5, 0.3591], ["N", 0.0, 0.8333, 0.3591], ["N", 1.0, 0.3333, 0.3591], ["H", 0.3333, 1.0, 0.3376], ["H", 0.1667, 0.1667, 0.3376], ["H", 0.3333, 0.5, 0.3376], ["H", 0.5, 0.8333, 0.3376], ["H", 0.6667, 0.6667, 0.3376], ["H", 0.6667, 0.1667, 0.3376], ["H", 0.8333, 0.5, 0.3376], ["H", 0.0, 0.8333, 0.3376], ["H", 1.0, 0.3333, 0.3376], ["Ga", 0.9994, 0.5003, 0.0042], ["Ga", 0.1644, 0.8303, 0.9976], ["Ga", 0.998, 0.9967, 0.0002], ["Ga", 0.1673, 0.3325, 0.0013], ["Ga", 0.3286, 0.661, 0.0002], ["Ga", 0.3283, 0.1606, 0.9988], ["Ga", 0.4932, 0.4959, 0.9976], ["Ga", 0.6633, 0.8306, 0.0019], ["Ga", 0.4971, 0.9975, 0.0012], ["Ga", 0.663, 0.3304, 0.0003], ["Ga", 0.8305, 0.6653, 0.999], ["Ga", 0.8316, 0.1662, 0.0018], ["N", 0.1668, 0.6674, 0.014], ["N", 0.3302, 0.9974, 0.0132], ["N", 0.1643, 0.1636, 0.0134], ["N", 0.3327, 0.4982, 0.0141], ["N", 0.4963, 0.8299, 0.0141], ["N", 0.4953, 0.3304, 0.0124], ["N", 0.6616, 0.6617, 0.0124], ["N", 0.8312, 0.9984, 0.014], ["N", 0.6648, 0.165, 0.0139], ["N", 0.8295, 0.4987, 0.0142], ["N", 0.9971, 0.8298, 0.0131], ["N", 0.9993, 0.3312, 0.0147], ["Ga", 0.1679, 0.6684, 0.0549], ["Ga", 0.3323, 0.9996, 0.0543], ["Ga", 0.1667, 0.1661, 0.0545], ["Ga", 0.334, 0.5002, 0.0548], ["Ga", 0.4992, 0.8328, 0.055], ["Ga", 0.4988, 0.3331, 0.0539], ["Ga", 0.6657, 0.665, 0.0542], ["Ga", 0.8336, 0.9998, 0.055], ["Ga", 0.6662, 0.1666, 0.055], ["Ga", 0.8321, 0.5002, 0.055], ["Ga", 0.9999, 0.8325, 0.0541], ["Ga", 0.0004, 0.3328, 0.0555], ["N", 0.0, 0.5, 0.0683], ["N", 0.1667, 0.8333, 0.0683], ["N", 0.0, 0.0, 0.0683], ["N", 0.1667, 0.3333, 0.0683], ["N", 0.3333, 0.6667, 0.0683], ["N", 0.3333, 0.1667, 0.0683], ["N", 0.5, 0.5, 0.0683], ["N", 0.6667, 0.8333, 0.0683], ["N", 0.5, 0.0, 0.0683], ["N", 0.6667, 0.3333, 0.0683], ["N", 0.8333, 0.6667, 0.0683], ["N", 0.8333, 0.1667, 0.0683], ["Ga", 0.0, 0.5, 0.1095], ["Ga", 0.1667, 0.8333, 0.1095], ["Ga", 0.0, 0.0, 0.1095], ["Ga", 0.1667, 0.3333, 0.1095], ["Ga", 0.3333, 0.6667, 0.1095], ["Ga", 0.3333, 0.1667, 0.1095], ["Ga", 0.5, 0.5, 0.1095], ["Ga", 0.6667, 0.8333, 0.1095], ["Ga", 0.5, 0.0, 0.1095], ["Ga", 0.6667, 0.3333, 0.1095], ["Ga", 0.8333, 0.6667, 0.1095], ["Ga", 0.8333, 0.1667, 0.1095], ["N", 0.1667, 0.6667, 0.123], ["N", 0.3333, 1.0, 0.123], ["N", 0.1667, 0.1667, 0.123], ["N", 0.3333, 0.5, 0.123], ["N", 0.5, 0.8333, 0.123], ["N", 0.5, 0.3333, 0.123], ["N", 0.6667, 0.6667, 0.123], ["N", 0.8333, 1.0, 0.123], ["N", 0.6667, 0.1667, 0.123], ["N", 0.8333, 0.5, 0.123], ["N", 0.0, 0.8333, 0.123], ["N", 1.0, 0.3333, 0.123], ["Ga", 0.1667, 0.6667, 0.1643], ["Ga", 0.3333, 1.0, 0.1643], ["Ga", 0.1667, 0.1667, 0.1643], ["Ga", 0.3333, 0.5, 0.1643], ["Ga", 0.5, 0.8333, 0.1643], ["Ga", 0.5, 0.3333, 0.1643], ["Ga", 0.6667, 0.6667, 0.1643], ["Ga", 0.8333, 1.0, 0.1643], ["Ga", 0.6667, 0.1667, 0.1643], ["Ga", 0.8333, 0.5, 0.1643], ["Ga", 0.0, 0.8333, 0.1643], ["Ga", 1.0, 0.3333, 0.1643], ["N", 0.0, 0.5, 0.1778], ["N", 0.1667, 0.8333, 0.1778], ["N", 0.0, 0.0, 0.1778], ["N", 0.1667, 0.3333, 0.1778], ["N", 0.3333, 0.6667, 0.1778], ["N", 0.3333, 0.1667, 0.1778], ["N", 0.5, 0.5, 0.1778], ["N", 0.6667, 0.8333, 0.1778], ["N", 0.5, 0.0, 0.1778], ["N", 0.6667, 0.3333, 0.1778], ["N", 0.8333, 0.6667, 0.1778], ["N", 0.8333, 0.1667, 0.1778], ["Ga", 0.0, 0.5, 0.2191], ["Ga", 0.1667, 0.8333, 0.2191], ["Ga", 0.0, 0.0, 0.2191], ["Ga", 0.1667, 0.3333, 0.2191], ["Ga", 0.3333, 0.6667, 0.2191], ["Ga", 0.3333, 0.1667, 0.2191], ["Ga", 0.5, 0.5, 0.2191], ["Ga", 0.6667, 0.8333, 0.2191], ["Ga", 0.5, 0.0, 0.2191], ["Ga", 0.6667, 0.3333, 0.2191], ["Ga", 0.8333, 0.6667, 0.2191], ["Ga", 0.8333, 0.1667, 0.2191], ["N", 0.1667, 0.6667, 0.2326], ["N", 0.3333, 1.0, 0.2326], ["N", 0.1667, 0.1667, 0.2326], ["N", 0.3333, 0.5, 0.2326], ["N", 0.5, 0.8333, 0.2326], ["N", 0.5, 0.3333, 0.2326], ["N", 0.6667, 0.6667, 0.2326], ["N", 0.8333, 1.0, 0.2326], ["N", 0.6667, 0.1667, 0.2326], ["N", 0.8333, 0.5, 0.2326], ["N", 0.0, 0.8333, 0.2326], ["N", 1.0, 0.3333, 0.2326], ["H", 0.3333, 1.0, 0.2541], ["H", 0.1667, 0.1667, 0.2541], ["H", 0.3333, 0.5, 0.2541], ["H", 0.5, 0.8333, 0.2541], ["H", 0.6667, 0.6667, 0.2541], ["H", 0.6667, 0.1667, 0.2541], ["H", 0.8333, 0.5, 0.2541], ["H", 0.0, 0.8333, 0.2541], ["H", 1.0, 0.3333, 0.2541], ["O", 0.3227, 0.1408, 0.6311], ["La", 0.6643, 0.1551, 0.6648], ["O", 0.8145, 0.6358, 0.9602], ["O", 0.5999, 0.5994, 0.8172], ["O", 0.9261, 0.4535, 0.857], ["O", 0.2931, 0.9251, 0.774], ["O", 0.0372, 0.6448, 0.7561], ["O", 0.5075, 0.007, 0.6317], ["O", 0.1445, 0.2547, 0.8496], ["O", 0.0651, 0.661, 0.68], ["O", 0.579, 0.3817, 0.8524], ["O", 0.1858, 0.6393, 0.8863], ["O", 0.2114, 0.0958, 0.7289], ["Ga", 0.8398, 0.4879, 0.95], ["La", 0.2184, 0.1005, 0.7781], ["La", 0.5233, 0.1486, 0.9262], ["O", 0.1425, 0.807, 0.629], ["O", 0.7143, 0.8539, 0.6314], ["Ga", 0.7711, 0.8741, 0.7563], ["O", 0.8289, 0.6441, 0.6346], ["O", 0.5047, 0.9908, 0.9623], ["La", 0.9979, 0.2043, 0.8872], ["O", 0.4757, 0.795, 0.9121], ["O", 0.6633, 0.8468, 0.9622], ["Ga", 0.6881, 0.3063, 0.7282], ["La", 0.5177, 0.9175, 0.7967], ["Ga", 0.0233, 0.3606, 0.6432], ["La", 0.0398, 0.1862, 0.7085], ["O", 0.5099, 0.499, 0.6274], ["O", 0.0107, 0.4094, 0.7999], ["O", 0.8407, 0.0346, 0.6789], ["Ga", 0.7867, 0.674, 0.8078], ["Ga", 0.9742, 0.5272, 0.8204], ["O", 0.3566, 0.171, 0.8184], ["Ga", 0.5858, 0.5532, 0.8548], ["O", 0.7135, 0.4706, 0.7449], ["O", 0.6567, 0.782, 0.7248], ["La", 0.8684, 0.2107, 0.7722], ["O", 0.4684, 0.8916, 0.8445], ["Ga", 0.856, 0.0261, 0.6412], ["O", 0.1219, 0.7106, 0.8191], ["La", 0.6371, 0.9036, 0.8773], ["O", 0.3117, 0.0302, 0.8951], ["Ga", 0.3331, 0.3078, 0.9412], ["O", 0.5984, 0.2826, 0.6943], ["O", 0.3604, 0.6651, 0.6985], ["La", 0.2352, 0.4371, 0.7865], ["Ga", 0.3991, 0.99, 0.7398], ["O", 0.1579, 0.8323, 0.9598], ["La", 0.9614, 0.05, 0.8263], ["O", 0.5081, 0.1832, 0.7467], ["Ga", 0.1823, 0.733, 0.7818], ["La", 0.3574, 0.5072, 0.6604], ["O", 0.6021, 0.5454, 0.68], ["La", 0.2556, 0.8426, 0.862], ["O", 0.018, 0.7417, 0.8886], ["O", 0.0685, 0.9707, 0.678], ["O", 0.6361, 0.1171, 0.8899], ["O", 0.6761, 0.3319, 0.9614], ["Ga", 0.6451, 0.4834, 0.6474], ["O", 0.977, 0.987, 0.9614], ["O", 0.7383, 0.9443, 0.7895], ["O", 0.8592, 0.1924, 0.6296], ["La", 0.79, 0.7895, 0.6841], ["Ga", 0.4916, 0.8291, 0.9495], ["O", 0.8224, 0.9981, 0.9108], ["Ga", 0.1216, 0.9201, 0.7105], ["O", 0.8388, 0.2866, 0.7283], ["O", 0.3132, 0.1518, 0.9596], ["O", 0.1707, 0.3524, 0.6281], ["O", 0.3804, 0.3388, 0.7669], ["O", 0.2718, 0.8906, 0.7117], ["Ga", 0.9897, 0.5504, 0.891], ["O", 0.0278, 0.4016, 0.9135], ["O", 0.0249, 0.994, 0.8747], ["La", 0.1185, 0.5556, 0.7168], ["O", 0.8551, 0.1713, 0.9619], ["Ga", 0.1819, 0.1156, 0.6532], ["O", 0.9374, 0.7786, 0.7191], ["O", 0.816, 0.0994, 0.8505], ["O", 0.0719, 0.1881, 0.789], ["O", 0.3432, 0.6667, 0.9617], ["La", 0.2933, 0.552, 0.913], ["Ga", 0.9174, 0.805, 0.869], ["La", 0.7068, 0.2476, 0.8506], ["O", 0.8237, 0.7478, 0.7717], ["O", 0.3352, 0.6672, 0.6318], ["Ga", 0.0097, 0.3398, 0.9499], ["O", 0.4672, 0.4792, 0.9583], ["Ga", 0.9976, 0.65, 0.6453], ["O", 0.6667, 0.3422, 0.6326], ["La", 0.3314, 0.2405, 0.8682], ["O", 0.5173, 0.921, 0.7458], ["O", 0.8219, 0.4864, 0.9117], ["La", 0.4293, 0.3222, 0.7172], ["La", 0.5635, 0.3398, 0.795], ["O", 0.5386, 0.9502, 0.6876], ["O", 0.0227, 0.0491, 0.6285], ["O", 0.9892, 0.493, 0.6278], ["La", 0.3265, 0.8355, 0.6615], ["O", 0.134, 0.3805, 0.7418], ["O", 0.2135, 0.2745, 0.9113], ["La", 0.642, 0.5566, 0.9203], ["O", 0.2623, 0.2679, 0.6795], ["O", 0.4811, 0.3293, 0.9147], ["Ga", 0.8276, 0.9979, 0.9481], ["O", 0.1695, 0.3457, 0.9623], ["La", 0.1167, 0.9421, 0.9272], ["Ga", 0.5167, 0.821, 0.7146], ["O", 0.4499, 0.5277, 0.8806], ["O", 0.989, 0.4829, 0.9652], ["O", 0.811, 0.5199, 0.8073], ["O", 0.311, 0.6751, 0.7805], ["O", 0.9159, 0.8125, 0.8299], ["O", 0.727, 0.7039, 0.877], ["Ga", 0.8738, 0.6447, 0.7478], ["O", 0.0658, 0.3842, 0.68], ["O", 0.904, 0.0394, 0.7422], ["O", 0.6595, 0.1789, 0.8016]]}, "definitions": "The barrier for holes is the channel's valence edge less the insulator's, and that for electrons is the insulator's conduction edge less the channel's. By our own rule, the glass's valence edge passes over one filled level for every 20 anions, which in oxides usually puts it 0.2 to 0.7 eV under the highest, and with nitrogen can put it further. Its conduction edge passes over up to as many empty levels that are spread over fewer than ten atoms.", "run_times": ["r²SCAN and HSE06 on the channel's crystal (4 atoms): 11 s on 16 vCPUs (Intel Xeon).", "melt, quench and vibrations of the glass with PET-MAD, 6 runs (105 atoms): 1,977 to 2,139 s each on 4 vCPUs (AMD EPYC).", "r²SCAN relaxation of the glass in the DFT code, 6 runs (105 atoms): 121 to 1,697 s each on 16 vCPUs (AMD EPYC).", "levels of the glass in the DFT code, once with HSE06 and twice with dielectric-dependent PBE0, 6 runs (105 atoms): 342 to 593 s each on 16 vCPUs (AMD EPYC, Intel Xeon).", "melt and quench of the insulator on the channel with PET-MAD, 10 runs (287 atoms): 751 to 4,426 s each on 16 vCPUs (AMD EPYC, Intel Xeon).", "r²SCAN relaxation of the stack in the DFT code, 10 runs (377 atoms): 345 to 1,064 s each on 16 vCPUs (AMD EPYC, Intel Xeon)."]}